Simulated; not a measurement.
{"formula": "LaNiPtZn", "space_group": "R3m", "property": "electric field gradients and quadrupole couplings", "method": {"name": "r²SCAN", "program": "our DFT code", "known_error": "These runs use's own PAW data, which differ from the ground state's."}, "notes": ["The gradients are for atoms at rest. Vzz is the tensor's principal value of largest size. A coupling is the size of eQVzz/h, for the isotope's tabulated quadrupole moment Q (Stone, IAEA, INDC(NDS)-0833, 2021).", "Spin–orbit coupling is left out, which can move the gradients at and beside Pt. In our tests it moved some heavy elements' by next to nothing, and Bi's in Bi₂Se₃ by over half.", "We haven't compared a gradient at Pt with measurement, so the known error doesn't cover it."], "caution": "Some of these results are doubtful; see the notes after them.", "values": {"sites": {"La": {"Vzz_1e21_V_per_m2": -11.2, "asymmetry": 0.0, "isotope": "139La", "quadrupole_coupling_size_MHz": 56.0, "highest_NQR_line_MHz": 12.0}, "Ni": {"Vzz_1e21_V_per_m2": 3.54, "asymmetry": 0.0, "isotope": "61Ni", "quadrupole_coupling_size_MHz": 13.9, "highest_NQR_line_MHz": 6.93}, "Pt": {"Vzz_1e21_V_per_m2": 29.3, "asymmetry": 0.0, "Vzz_axis": "along c"}, "Zn": {"Vzz_1e21_V_per_m2": 8.65, "asymmetry": 0.0, "isotope": "67Zn", "quadrupole_coupling_size_MHz": 25.5, "highest_NQR_line_MHz": 7.66}}}, "structure": {"cell": {"a": 4.3, "c": 14.65}, "sites": [["La", "3a", 0, 0, 0], ["Ni", "3a", 0, 0, 0.1943], ["Pt", "3a", 0, 0, 0.7946], ["Zn", "3a", 0, 0, 0.5033]], "relaxed_in": "r²SCAN", "starting_structure": "a calculated one from the Alexandria database"}, "ground_state": {"method": "r²SCAN", "program": "our DFT code", "energy_above_hull_meV_per_atom": 75, "magnetic_order": "none"}, "notes_on_the_results": {"notes": ["By Löwdin's projections in our DFT code, Pt's d orbitals hold 9.15 electrons, and dxy + dx²−y² − (dxz + dyz)/2 − dz² is −0.03, with z along the axis of Vzz. These counts move charge from anions to cations, so they compare only between sites with like neighbours, and to about 0.03 electron. A positive imbalance makes Vzz more positive, but uneven p orbitals, which aren't counted, often outweigh it.", "The gradient at Pt is what is left of large parts that cancel.", "The gradient at Ni is less sure than the known error says. In our repeats of gradients over 0.3 × 10²¹ V/m² that passed our other checks, our DFT code's and VASP's sizes differed by over a quarter at 17 of 48 sites of Ni, against 4% of the sites of most other elements.", "At La, Ni and Zn, a coarser mesh of k-points may change the gradient by up to a quarter, or by 0.04 × 10²¹ V/m² where it is small."]}, "run_times": {"this_property": ["Our DFT code, r²SCAN single point with electric field gradients (4 atoms, 16,000 k-points): 5.9 min on 4 vCPUs (Intel Xeon).", "Our DFT code, r²SCAN single point with electric field gradients on a coarser k-mesh as a check (4 atoms, 5,400 k-points): 67 s on 4 vCPUs (Intel Xeon).", "Our DFT code, r²SCAN single point (4 atoms, 3,125 k-points): 46 s on 4 vCPUs (AMD EPYC).", "Together these used 31 vCPU-minutes."]}}